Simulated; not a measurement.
{"formula": "LaY2Rh", "space_group": "Cmcm", "property": "orbital make-up of the electronic states", "method": {"name": "r²SCAN, with Löwdin's projections of the states", "program": "our DFT code", "known_error": "In our tests on 61 crystals, our DFT code and VASP agreed within 0.05 eV on a centre and 1 point on a share nine times in ten, but another choice of orbitals often changes a share by 10 to 60% of itself, and typically moves a centre by 0.1 eV, or by 0.3 for an early metal's d and 0.7 for a metal's p."}, "notes": ["Our DFT code projects the states on free atoms' orbitals, made orthogonal by Löwdin's method, and our own script averages over energy, so counts and shares are approximate.", "A shell's centre is the mean energy of the middle 80% of its filled states, over all its element's atoms, and its marks are the means around their 10% and 90% points. Its count includes its share of the bonds, so a formally empty shell has one too.", "Energies are from the Fermi level, and states are counted down to −12 eV, or −17 for La 5d and Y 4d. A shell may have gaps between its marks, so its centre is a mean and needn't be a level. Weight in a distant band can pull a mark far out, and the centre too.", "Densities of states are of both spins, and are converged to about 5%, except beside narrow peaks and in dips. Those at the Fermi level are averaged over about 0.1 eV, so beside a steep edge they take in its tail.", "The rest of the states lies in shells that aren't named, such as most elements' outer s, or in no orbital, as between the atoms. Most metals' empty p shells aren't projected on, so their neighbours' counts and shares take in part of that weight.", "The d shells of La and Y are wide enough to take in part of the neighbours' states, so their weight in the filled states and at the Fermi level can be too high.", "The f shell of La is empty in the free atom, so its count is mixed in from other states, and its weight in the filled states and at the Fermi level depends much on the projection."], "caution": "The crystal's structure or ground state is in some doubt; see the notes after the results.", "values": {"filled_shells": {"La 5d": {"electrons_per_atom": 2.4, "centre_eV": -1.54, "lower_mark_eV": -3.2, "upper_mark_eV": -0.2}, "La 4f": {"electrons_per_atom": 0.2, "centre_eV": -1.57, "lower_mark_eV": -3.0, "upper_mark_eV": -0.1}, "Y 4d": {"electrons_per_atom": 1.9, "centre_eV": -1.48, "lower_mark_eV": -3.0, "upper_mark_eV": -0.2}, "Rh 4d": {"electrons_per_atom": 8.4, "centre_eV": -2.68, "lower_mark_eV": -3.2, "upper_mark_eV": -1.9}}, "states_at_the_fermi_level_per_eV_per_atom": 1.14, "mean_states_per_eV_per_atom_in_ranges_from_the_fermi_level": {"−1.5 to 0 eV": 0.8, "−0.3 to 0 eV": 1.09, "0 to 0.3 eV": 1.02, "0 to 1.5 eV": 1.21}, "shares_at_the_fermi_level_percent": {"Y 4d": 50, "La 5d": 27, "Rh 4d": 5, "La 4f": 3, "the rest": 14}, "states_at_the_fermi_level_per_eV_per_atom_of_its_element": {"La 5d": 1.23, "La 4f": 0.14, "Y 4d": 1.14, "Rh 4d": 0.25}}, "structure": {"cell": {"a": 3.806, "b": 12.494, "c": 9.744}, "sites": [["La", "4c", 0, 0.0826, 0.25], ["Y", "8f", 0, 0.3568, 0.0715], ["Rh", "4c", 0, 0.7523, 0.25]], "relaxed_in": "r²SCAN", "starting_structure": "a calculated one from the Alexandria database"}, "ground_state": {"method": "r²SCAN", "program": "our DFT code", "energy_above_hull_meV_per_atom": 41, "magnetic_order": "ferromagnetic", "kind_of_order_is_decided_in_this_method": false}, "notes_on_the_results": {"notes": ["Within 1.5 eV of the Fermi level the density of states, per eV and atom and averaged over about 0.1 eV, is highest (1.43) at +0.70 eV. Within 1.5 eV of the Fermi level it is lowest (0.48) at −1.00 eV.", "The remaining notes are on the crystal's structure and ground state.", "Another structure of this formula, one from Alexandria in space group Pnma, lies 40 meV per atom below the crystal.", "The magnetic order is undecided, since a rougher run with opposed spins, which are slight within the atomic spheres, ended near or below parallel spins and wasn't followed up. DFT often gives a metal weak moments that the real one lacks, so this one's may not be real."]}, "run_times": {"this_property": ["Our DFT code, r²SCAN single point with density of states (8 atoms, 400 k-points, 2,268-point k-mesh for the density of states, spin-polarised): 2.3 min on 16 vCPUs (Intel Xeon)."]}}